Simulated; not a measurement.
{"formula": "Zn2PdCl6", "space_group": "C2/c", "property": "effective masses", "method": {"name": "r²SCAN+rVV10 without spin–orbit coupling or phonons, as the bare bands' conductivity masses, averaged over each edge's carriers at 300 K", "program": "The DFT code and BoltzTraP2 26.3.1"}, "notes": ["A carrier's mass is the harmonic mean over directions.", "The distance to the next band is the least at one k-point, among the states within 0.1 eV of the edge.", "Values are capped at 50 mₑ. A heavier mass is only rough, and the interpolation's noise can make it far too light.", "Coordinates of k are in the reciprocal axes of the conventional cell.", "The remaining notes are on the crystal's structure and ground state.", "In our tests on compounds of Rh, Ir, Pd, Pt or Au with oxygen or a halogen, the gap in r²SCAN+rVV10 was typically 30 to 50% narrower than HSE06's, which may itself be too wide."], "caution": "Some of these results are doubtful; see the notes after them.", "values": {"electron_mass_mₑ": 5.6, "electron_masses_by_direction_mₑ": {"at 6° from the normal to the bc plane": 3.0, "at 6° from c": 5.0, "along b": "over 50"}, "electron_density_of_states_mass_mₑ": 9.3, "effective_density_of_conduction_states_at_300_K_per_cm3": 7.1e+20, "conduction_bottom_at": "near k = (0.51, 0, −0.52)", "distance_to_the_next_conduction_band_eV": 0.0, "hole_mass_mₑ": 10, "hole_masses_by_direction_mₑ": {"at 11° from c": 8.2, "along b": 9.0, "at 11° from the normal to the bc plane": 17}, "hole_density_of_states_mass_mₑ": 15, "effective_density_of_valence_states_at_300_K_per_cm3": 1.4e+21, "valence_top_at": "zone-boundary point k = (0.5, 0.5, −0.5)", "distance_to_the_next_valence_band_eV": 0.0}, "structure": {"cell": {"a": 14.368, "b": 10.018, "c": 6.855, "beta": 120.57}, "sites": [["Zn", "8f", 0.2293, 0.1017, 0.1867], ["Pd", "4e", 0, 0.673, 0.25], ["Cl", "8f", 0.0967, 0.3416, 0.5649], ["Cl", "8f", 0.1572, 0.3187, 0.097], ["Cl", "8f", 0.1453, 0.0302, 0.3798]], "relaxed_in": "r²SCAN+rVV10", "starting_structure": "a calculated one from the Alexandria database"}, "ground_state": {"method": "r²SCAN+rVV10", "program": "dft", "energy_above_hull_meV_per_atom": 50, "magnetic_order": "none"}, "notes_on_the_results": {"notes": ["The conduction band comes within 0.02 eV of its bottom at the zone-boundary point k = (0.5, 0.5, −0.5) too.", "Electrons, whose edge lies at a point near k = (0.51, 0, −0.52): 3.01 mₑ at 6° from the normal to the bc plane, 5.01 at 6° from c and 390 along b, with a harmonic mean of 5.61. Their band comes within 0.02 eV of that edge at the zone-boundary point k = (0.5, 0.5, −0.5), where the gap counts as direct. Their density-of-states mass, with all bands and valleys, is 9.30 mₑ. At the edge's own wavevector, the next band lies 0.20 eV higher. Among the states within 0.1 eV of the edge, that vertical distance falls to zero.", "HSE06 puts the valence top at zone-boundary point k = (1, 0, 0), so the holes' masses may differ from these.", "The gap of these bands, 1.81 eV, is well under HSE06's with spin–orbit coupling, 3.13, so their edges may be other states than the real ones, or have other shapes."], "on_the_method": {"known_error": "We have no test on bands as narrow as its electrons' and holes', whose masses depend strongly on the functional, and whose real carriers often hop as small polarons."}}, "run_times": {"this_property": ["r²SCAN+rVV10 single point with band energies, 5 runs (18 atoms, 24 k-points): from 9 s (bands at 40 k-points) to 56 s (bands at 320 k-points) on 16 vCPUs (Intel Xeon), summing to 2.6 min.", "r²SCAN+rVV10 single point with band energies (18 atoms, 24 k-points, bands at 1 k-point): 7 s on 4 vCPUs (AMD EPYC).", "BoltzTraP2, band interpolation and Boltzmann transport (18 atoms, 9 bands, 543 irreducible k-points): 5 s on 4 vCPUs (Intel Xeon).", "Together these used 43 vCPU-minutes."]}}